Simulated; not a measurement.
{"formula": "HfV2", "space_group": "I4_122", "property": "sound speeds, the Debye temperature, and rough estimates of the thermal conductivity", "method": {"name": "Christoffel's equation for sound, starting from the crystal as relaxed in r²SCAN", "program": "VASP 6.6.1", "run_in": "r²SCAN", "by_quantity": ["Debye temperature, longitudinal speed of sound, transverse speed of sound: r²SCAN, from the elastic constants"], "in_general": "The elastic constants, from strained cells in the ground state's own method, give the speeds and the Debye temperature. Cahill's model gives the conductivity of a glass, and Slack's formula a rough one for the crystal, with no scattering calculated and the anharmonicity guessed from Poisson's ratio. In our test on 51 measured crystals, with r²SCAN's elastic constants, Slack's was typically off by a factor of 2.6, either way. The ground state's own program gives the stresses. Our own scripts fit the elastic constants to them, and apply the published formulas."}, "values": {"longitudinal_sound_speed_of_a_polycrystal_in_km/s": 4.23, "shear_sound_speed_of_a_polycrystal_in_km/s": 1.95, "Debye_mean_of_the_sound_speeds_in_km/s": 2.19, "highest_sound_speed_in_any_direction_in_km/s": 4.6, "lowest_sound_speed_in_any_direction_in_km/s": 1.77, "acoustic_impedance_of_a_polycrystal_in_MRayl": 39.2, "Debye_temperature_from_the_elastic_constants_in_K": 255, "least_lattice_thermal_conductivity_at_300_K_by_Cahill's_model_in_W/(m_K)": 0.65, "lattice_thermal_conductivity_at_300_K_by_Slack's_formula_in_W/(m_K)": null}, "structure": {"cell": {"a": 5.401, "c": 6.886}, "sites": [["Hf", "4a", 0, 0, 0], ["V", "8f", 0.5085, 0.25, 0.125]], "relaxed_in": "r²SCAN", "starting_structure": "a measured one from the Crystallography Open Database"}, "notes_on_the_results": {"notes": ["Sound, from the elastic constants by VASP's r²SCAN: in a polycrystal 4.23 km/s lengthwise and 1.95 in shear, from a bulk modulus of 119 GPa, a shear modulus of 35.3 GPa and a density of 9.27 g/cm³. Its acoustic impedance is 39.2 MRayl.", "The three waves' speeds in km/s are 4.06, 2.44 and 1.77 along a; 4.60, 1.77 and 1.77 along c. Over all directions they range from 1.77 to 4.60.", "Debye temperature: 255 K, from a mean speed of 2.19 km/s, which is over the single crystal's directions and weights the slowest waves most.", "Cahill's model gives 0.65 W/(m K) at 300 K for the conductivity that its lattice would have as a glass, which is roughly the least that it could have.", "In r²SCAN it is a metal, whose electrons carry and scatter heat, so Slack's estimate is left out."]}, "run_times": {"this_calculation": ["The learned potential PET-OMat, finite-difference Hessian to precondition DFT's relaxation, 5 runs (12 atoms): 9 to 10 s each on 4 vCPUs (Intel Xeon), summing to 47 s.", "VASP, r²SCAN relaxation in a fixed cell for the elastic constants, 5 runs (12 atoms, 1,089 k-points, spin-polarised): from 40 min (3 steps) to 6.2 h (9 steps) on 32 vCPUs, summing to 17 h.", "Together these used 551 vCPU-hours."]}}